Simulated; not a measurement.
{"material": "amorphous SiO₂/largely crystalline HfO₂ with an oxide layer of 50% Bi and 50% Sc, at 3.6×10¹⁴ cations/cm²", "family": "thinner and thicker dipole layers between amorphous silica and largely crystalline hafnia", "design": {"dopant": "Sc", "codopant": "Bi", "share": 50, "cations": 4}, "added_cations_1e14_per_cm2": {"Bi": 1.81, "Sc": 1.81}, "method": "Learned potentials made this structure. NEP89 quenched the two films, and PET-MAD relaxed them, and then, with every mass set to 25 u, melted the middle of the stack at 5000 K, held it at 3200 K for 4.5 ps, cooled it to 1400 K in 9 ps and then to 100 K, and relaxed it. r²SCAN at 500 eV (PAW, Γ point, dipole correction) then relaxed it for up to 12 steps, towards 0.12 eV/Å. Atoms tagged 0 stayed where the potentials put them, and those tagged 2 moved as one body. The undoped stacks' and crystalline oxides' values were calculated beforehand in the DFT code, with the same PAW files. A threshold shift is the vacuum step of a blank, which is the same stack with a layer of HfO₂, less this stack's. The blank's layer has as many cations as this one. What HSE06 adds to the blank is taken from a blank with eight. No cell was tested for whether bonds still join the silica to the hafnia.", "check_against_measurements": "At this dose the method failed its check. With La, Al and Y, mean shifts from the blank were 0.165 V off, where predicting no shift gives 0.166, though the three came out in the measured order. From the stack with no layer, which wasn't the check's zero, they were 0.05 V off. The measured values were interpolated or scaled from other doses, and the other elements and quantities are unchecked at this one. No measured shift was compared for Bi. Measured with Sc alone, in other stacks: −0.05 V for a whole film of its oxide, with fixed charge taken out (Adachi et al., ECS Transactions 11(4), 157, 2007).", "limits": "There is no silicon channel, gate metal or fixed charge, and the layer was put at the interface by hand. The potentials have no explicit long-range electrostatics. PET-MAD's energies favour large dipoles more than r²SCAN's do, so it probably exaggerates differences between layers. The slab's free faces can set its gap. The melt's height is fixed by an assumed volume for each oxide, which the added thickness mostly repeats.", "note": "This is one small glass. Its step scatters from glass to glass by 0.6 to 1.2 V, depending on the layer, so only the mean of many is a prediction. A state's shares are as the DFT code divides it among the atoms, and another division would give other shares.", "zero_of_the_shifts": "The blank only adds HfO₂ to HfO₂, which should shift nothing, yet its vacuum step lies 0.21 ± 0.05 V from that of the stack with no layer, for an unknown cause. So the zero of these shifts is unsure by about that much, and those from the blank were mostly more negative than the measured ones.", "threshold_shift_of_all_cells_V": {"mean": -0.332, "standard_error": 0.062, "cells": 126, "mean_from_the_stack_with_no_layer": -0.119}, "r2SCAN": {"vacuum_step_hafnia_less_silica_eV": 0.177, "slab_gap_eV": 3.427, "highest_filled_state_shares": {"Si": 0.01, "O": 0.95, "Hf": 0.04, "Bi": 0.0, "Sc": 0.0}, "lowest_empty_state_shares": {"Si": 0.06, "O": 0.49, "Hf": 0.01, "Bi": 0.43, "Sc": 0.01}, "threshold_shift_V": -1.579, "largest_force_left_eV_per_angstrom": 0.097, "dopants": {"Bi": {"effective_coordination_number": 2.95, "oxygen_bond_angstrom": 2.12, "share_of_its_oxygens_on_Si": 0.83, "share_of_its_oxygens_on_Hf": 0.17}, "Sc": {"effective_coordination_number": 4.7, "oxygen_bond_angstrom": 2.052, "share_of_its_oxygens_on_Si": 0.4, "share_of_its_oxygens_on_Hf": 0.8}}, "Si_O_Si_bridges": 42, "oxygens_on_one_Si": 12, "O_O_bonds": 0}, "structure_from_the_learned_potentials": {"cell_angstrom": [10.5, 10.5, 28.0], "elements": "Si O O Si Si Si Si O O Si Si O Si O O O O O O Si O O Si O O O O Si O Si O Si O O O O O O Si O O O Si O Si O Si Si O Si O Si Si O O Si O O O O O O O Si O Si O O O O O O O O O Hf Hf Hf O O O Hf O Hf O Hf O Hf Hf Hf O O O Hf O O Hf Hf O O Hf Hf O O O Hf O O Hf O O Hf O O O O O Hf Hf O O Hf O O Hf O O Hf Hf O O O O O O O O O O O Hf O O O O O O Bi O Sc O Sc O Bi", "tags": "0001100000110101011101100110010111110111010011111000110111100100101010101212122222122221221121121121212111221112112121221122122221112112112111221111111111", "positions_angstrom": [[0.76, 0.581, 6.094], [4.452, 4.374, 8.26], [8.65, 3.185, 6.983], [3.039, 4.956, 14.626], [9.265, 4.016, 10.74], [4.683, 7.5, 6.793], [5.706, 1.906, 6.186], [0.191, 9.733, 6.801], [2.17, 0.05, 5.442], [8.631, 1.666, 6.394], [5.966, 7.206, 10.741], [4.362, 7.349, 10.532], [9.533, 9.768, 7.943], [8.166, 7.03, 13.271], [4.379, 6.017, 6.181], [0.171, 3.673, 11.457], [1.183, 1.844, 7.019], [1.618, 0.437, 10.709], [6.535, 8.308, 15.044], [5.941, 1.706, 13.453], [5.341, 3.475, 5.922], [5.683, 10.254, 9.676], [3.956, 3.556, 12.162], [3.704, 10.429, 7.697], [3.813, 7.754, 8.149], [3.945, 10.24, 11.697], [0.224, 9.266, 12.082], [9.352, 4.511, 7.587], [2.787, 3.875, 6.283], [7.999, 8.175, 14.421], [4.206, 8.718, 5.803], [7.459, 5.685, 12.706], [10.197, 9.798, 9.462], [6.929, 4.85, 13.956], [8.201, 2.768, 10.643], [6.353, 0.628, 12.144], [7.197, 1.58, 5.644], [6.291, 8.63, 11.508], [3.2, 4.414, 9.308], [5.381, 2.965, 12.567], [8.646, 0.603, 7.636], [3.943, 4.106, 10.668], [1.56, 3.396, 7.231], [2.054, 3.38, 8.776], [3.097, 7.358, 9.538], [1.41, 4.971, 14.617], [10.012, 10.2, 13.315], [3.054, 1.0, 11.116], [1.903, 8.36, 10.055], [7.62, 7.162, 7.942], [9.89, 1.242, 5.401], [4.726, 0.668, 8.727], [5.494, 10.0, 11.302], [2.92, 2.242, 12.141], [8.622, 8.436, 7.939], [0.878, 9.504, 10.602], [6.956, 6.999, 9.449], [3.845, 1.497, 9.794], [3.368, 4.756, 13.037], [9.582, 4.357, 9.183], [0.354, 4.46, 6.952], [0.313, 0.156, 14.621], [4.675, 0.869, 5.467], [4.265, 4.461, 6.636], [9.668, 1.096, 12.496], [3.661, 10.243, 6.071], [2.48, 5.875, 9.389], [8.454, 5.859, 7.358], [3.722, 6.125, 15.49], [5.608, 1.663, 7.804], [7.338, 2.042, 14.125], [6.298, 7.531, 7.055], [5.353, 4.831, 18.974], [6.74, 1.224, 22.597], [1.168, 9.755, 17.206], [5.302, 1.222, 21.071], [9.988, 8.43, 17.339], [0.058, 4.718, 21.067], [6.415, 9.971, 20.784], [9.185, 4.717, 22.535], [3.889, 6.478, 20.592], [0.052, 1.222, 21.068], [4.267, 2.775, 17.698], [5.3, 8.224, 21.077], [3.887, 9.976, 20.589], [7.888, 9.971, 22.169], [9.147, 2.962, 20.584], [7.045, 6.443, 18.685], [7.89, 6.47, 22.169], [7.891, 2.967, 22.167], [9.458, 4.361, 14.062], [3.733, 3.656, 15.34], [3.929, 8.228, 22.549], [4.567, 4.865, 16.93], [9.419, 2.5, 16.198], [9.14, 6.472, 20.584], [7.442, 10.337, 18.615], [0.166, 0.966, 16.577], [1.488, 8.223, 22.596], [7.778, 4.542, 18.912], [2.638, 6.472, 22.174], [2.18, 2.83, 18.548], [6.424, 2.971, 20.776], [2.648, 1.077, 19.136], [3.168, 7.767, 18.222], [6.229, 2.943, 18.535], [1.174, 2.97, 20.776], [6.746, 4.718, 22.597], [2.745, 9.742, 18.418], [2.796, 4.822, 17.973], [8.958, 4.933, 16.619], [2.64, 2.97, 22.17], [6.594, 10.068, 16.948], [3.948, 10.054, 16.868], [1.167, 6.472, 20.783], [5.825, 8.321, 18.895], [1.165, 9.973, 20.783], [9.328, 3.485, 18.15], [2.636, 9.973, 22.173], [9.181, 8.222, 22.539], [9.212, 7.753, 15.476], [5.418, 8.549, 16.781], [3.931, 1.223, 22.545], [3.896, 2.969, 20.588], [7.875, 3.638, 15.226], [6.416, 6.473, 20.785], [1.494, 4.72, 22.596], [0.052, 8.223, 21.069], [5.307, 4.72, 21.072], [8.287, 7.962, 18.282], [0.229, 1.951, 18.523], [0.468, 8.075, 19.062], [9.137, 9.973, 20.582], [7.96, 1.887, 18.406], [5.732, 1.051, 19.066], [6.741, 8.221, 22.599], [6.36, 3.663, 16.6], [4.828, 1.1, 14.401], [1.488, 1.226, 22.598], [1.942, 2.013, 16.598], [1.735, 6.446, 18.544], [6.145, 6.045, 11.807], [3.934, 4.721, 22.541], [9.181, 1.217, 22.542], [8.587, 9.515, 13.657], [5.92, 6.487, 17.04], [0.705, 6.744, 16.869], [8.339, 0.798, 10.931], [8.489, 5.158, 11.554], [10.161, 5.853, 15.384], [0.38, 4.631, 18.945], [3.88, 1.633, 16.076], [9.196, 10.296, 17.422], [0.501, 3.141, 13.455]]}, "structure_after_r2SCAN": {"cell_angstrom": [10.5, 10.5, 28.0], "elements": "Si O O Si Si Si Si O O Si Si O Si O O O O O O Si O O Si O O O O Si O Si O Si O O O O O O Si O O O Si O Si O Si Si O Si O Si Si O O Si O O O O O O O Si O Si O O O O O O O O O Hf Hf Hf O O O Hf O Hf O Hf O Hf Hf Hf O O O Hf O O Hf Hf O O Hf Hf O O O Hf O O Hf O O Hf O O O O O Hf Hf O O Hf O O Hf O O Hf Hf O O O O O O O O O O O Hf O O O O O O Bi O Sc O Sc O Bi", "tags": "0001100000110101011101100110010111110111010011111000110111100100101010101212122222122221221121121121212111221112112121221122122221112112112111221111111111", "positions_angstrom": [[0.76, 0.581, 6.094], [4.452, 4.374, 8.26], [8.65, 3.185, 6.983], [3.297, 4.597, 14.674], [9.366, 3.806, 10.695], [4.683, 7.5, 6.793], [5.706, 1.906, 6.186], [0.191, 9.733, 6.801], [2.17, 0.05, 5.442], [8.631, 1.666, 6.394], [6.036, 7.071, 10.764], [4.434, 7.19, 10.519], [9.533, 9.768, 7.943], [8.369, 6.817, 13.169], [4.379, 6.017, 6.181], [0.283, 3.452, 11.379], [1.183, 1.844, 7.019], [1.653, 0.357, 10.798], [6.736, 7.851, 15.019], [6.098, 1.544, 13.352], [5.341, 3.475, 5.922], [5.677, 10.178, 9.604], [4.103, 3.445, 12.146], [3.704, 10.429, 7.697], [3.813, 7.754, 8.149], [4.007, 10.126, 11.657], [0.233, 9.053, 11.989], [9.352, 4.511, 7.587], [2.787, 3.875, 6.283], [8.211, 7.848, 14.426], [4.206, 8.718, 5.803], [7.58, 5.482, 12.706], [10.284, 9.771, 9.416], [7.12, 4.644, 13.984], [8.386, 2.513, 10.467], [6.451, 0.505, 12.018], [7.197, 1.58, 5.644], [6.338, 8.526, 11.462], [3.215, 4.378, 9.326], [5.53, 2.809, 12.47], [8.646, 0.603, 7.636], [3.969, 4.023, 10.666], [1.56, 3.396, 7.231], [2.054, 3.38, 8.776], [3.16, 7.294, 9.546], [1.668, 4.485, 14.662], [10.103, 9.96, 13.276], [3.111, 0.903, 11.15], [1.995, 8.325, 10.032], [7.62, 7.162, 7.942], [9.89, 1.242, 5.401], [4.726, 0.668, 8.727], [5.545, 9.888, 11.23], [3.039, 2.146, 12.182], [8.622, 8.436, 7.939], [0.939, 9.42, 10.576], [6.996, 6.922, 9.44], [3.843, 1.453, 9.812], [3.622, 4.642, 13.072], [9.582, 4.357, 9.183], [0.354, 4.46, 6.952], [0.564, -0.097, 14.463], [4.675, 0.869, 5.467], [4.265, 4.461, 6.636], [9.71, 0.862, 12.483], [3.661, 10.243, 6.071], [2.496, 5.836, 9.399], [8.454, 5.859, 7.358], [3.952, 5.755, 15.574], [5.608, 1.663, 7.804], [7.524, 1.845, 13.969], [6.298, 7.531, 7.055], [5.748, 4.369, 18.871], [7.174, 0.752, 22.486], [1.481, 9.354, 16.959], [5.736, 0.751, 20.96], [10.358, 8.025, 17.262], [0.491, 4.247, 20.956], [6.848, 9.5, 20.674], [9.618, 4.245, 22.424], [4.322, 6.007, 20.481], [0.486, 0.751, 20.957], [4.614, 2.31, 17.612], [5.733, 7.752, 20.966], [4.32, 9.504, 20.478], [8.321, 9.5, 22.058], [9.58, 2.491, 20.473], [7.462, 5.985, 18.577], [8.324, 5.999, 22.059], [8.324, 2.496, 22.056], [9.68, 4.129, 13.966], [4.064, 3.285, 15.269], [4.362, 7.756, 22.438], [4.936, 4.429, 16.877], [9.743, 2.164, 16.032], [9.574, 6.001, 20.474], [7.805, 9.871, 18.501], [0.466, 0.597, 16.465], [1.922, 7.752, 22.485], [8.153, 4.073, 18.871], [3.071, 6.001, 22.063], [2.545, 2.368, 18.461], [6.857, 2.499, 20.665], [2.969, 0.59, 19.021], [3.617, 7.312, 18.022], [6.594, 2.468, 18.446], [1.607, 2.499, 20.665], [7.179, 4.247, 22.486], [2.926, 9.243, 18.336], [3.192, 4.363, 17.959], [9.23, 4.589, 16.577], [3.073, 2.499, 22.06], [6.885, 9.53, 16.905], [4.221, 9.634, 16.848], [1.6, 6.001, 20.672], [6.218, 7.794, 18.824], [1.598, 9.502, 20.672], [9.676, 3.064, 18.063], [3.069, 9.502, 22.062], [9.614, 7.751, 22.429], [9.472, 7.388, 15.424], [5.624, 8.046, 16.794], [4.364, 0.752, 22.435], [4.329, 2.498, 20.477], [8.144, 3.354, 15.149], [6.849, 6.002, 20.675], [1.927, 4.248, 22.486], [0.485, 7.752, 20.958], [5.74, 4.248, 20.962], [8.732, 7.539, 18.294], [0.569, 1.512, 18.397], [1.062, 7.768, 18.929], [9.57, 9.502, 20.472], [8.33, 1.451, 18.253], [6.122, 0.584, 18.963], [7.174, 7.75, 22.488], [6.682, 3.218, 16.522], [5.031, 0.814, 14.253], [1.921, 0.754, 22.487], [2.267, 1.612, 16.493], [2.154, 5.997, 18.436], [6.258, 5.918, 11.828], [4.368, 4.25, 22.43], [9.614, 0.746, 22.431], [8.73, 9.266, 13.753], [6.312, 6.015, 16.953], [1.036, 6.319, 16.812], [8.424, 0.57, 10.89], [8.518, 4.851, 11.55], [10.452, 5.495, 15.339], [0.77, 4.183, 18.831], [4.177, 1.162, 16.027], [9.527, 9.874, 17.285], [0.646, 2.81, 13.373]]}, "run_times": ["melt and quench of 2 cells with the learned potential PET-MAD, 64 runs (154 atoms): 2,175 to 4,203 s each on 4 vCPUs (AMD EPYC, Intel Xeon).", "r²SCAN relaxation, 128 runs (154 atoms): 75 to 1,168 s each on 16 vCPUs (AMD EPYC, Intel Xeon).", "HSE06 single point, 4 runs (154 atoms): 345 to 671 s each on 16 vCPUs (AMD EPYC, Intel Xeon)."]}